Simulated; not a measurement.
{"formula": "PbZrS3", "space_group": "Pnma", "property": "elastic stiffness", "method": {"name": "r²SCAN, from the stresses under strains of about 1% with the atoms relaxed, at 0 K", "program": "dft", "known_error": "In our tests of r²SCAN on semiconductors and insulators without moments, the bulk modulus was typically 6% from the measured one (167 crystals), and the shear modulus 4%, mostly too high (57)."}, "notes": ["The constants are the independent ones, in Voigt's notation, with x along a and y in the plane of a and b.", "The first three moduli are a polycrystal's, as Hill's means of Reuss's and Voigt's bounds, and they give the sound speeds and the Debye temperature. The hydrostatic bulk modulus is a single crystal's, in the limit of zero pressure. The minimum conductivity is Cahill's estimate of what vibrations alone would carry in the same solid fully disordered, at high temperature, and isn't the crystal's.", "An elastically stable crystal can still have unstable vibrations.", "The values leave out spin–orbit coupling."], "caution": "The crystal's structure or ground state is in some doubt; see the notes after the results.", "structure": {"cell": {"a": 9.239, "b": 3.801, "c": 14.027}, "sites": [["Pb", "4c", 0.026, 0.25, 0.1734], ["Zr", "4c", 0.1659, 0.25, 0.5482], ["S", "4c", 0.0084, 0.25, 0.3952], ["S", "4c", 0.1708, 0.25, 0.9897], ["S", "4c", 0.2717, 0.25, 0.714]], "relaxed_in": "r²SCAN", "starting_structure": "a measured one from the Crystallography Open Database"}, "values": {"bulk_modulus_GPa": 31.8, "shear_modulus_GPa": 19.3, "young_modulus_GPa": 48.2, "poisson_ratio": 0.25, "elastically_stable": true, "elastic_constants_GPa": {"C11": 39.3, "C12": 19.1, "C13": 19.7, "C22": 107, "C23": 15.8, "C33": 49.2, "C44": 13.9, "C55": 16.2, "C66": 28.6}, "density_g_per_cm3": 5.32, "hydrostatic_bulk_modulus_GPa": 29.7, "bulk_modulus_bounds_GPa": [29.7, 33.8], "shear_modulus_bounds_GPa": [17.5, 21.1], "universal_anisotropy_index": 1.2, "bulk_over_shear_modulus": 1.64, "young_moduli_along_x_y_z_GPa": [29.8, 96.6, 38.9], "linear_compressibilities_along_x_y_z_per_TPa": [17.3, 4.5, 12.0], "longitudinal_sound_speed_km_per_s": 3.29, "transverse_sound_speed_km_per_s": 1.91, "mean_sound_speed_km_per_s": 2.12, "debye_temperature_K": 216, "minimum_lattice_thermal_conductivity_W_per_m_K": 0.47}, "ground_state": {"method": "r²SCAN", "program": "dft", "energy_above_hull_meV_per_atom": 0, "magnetic_order": "none"}, "notes_on_the_results": {"notes": ["The remaining notes are on the crystal's structure and ground state.", "Spin–orbit coupling narrows the gap in r²SCAN little, if at all. In our tests on such compounds of Pb, Bi or Po, that gap was typically 20 to 30% narrower than HSE06's, which may itself be too wide."]}, "run_times": {"this_property": ["r²SCAN relaxation in a fixed cell for the elastic constants, 7 runs (20 atoms, 42 k-points): from 7 s (1 step) to 32 s (7 steps) on 16 vCPUs (AMD EPYC), summing to 2.6 min."]}}